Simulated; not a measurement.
{"property": "XPS core-level shifts at a defect", "host": "bulk hexagonal BN", "formula": "BN", "space_group": "P6_3/mmc", "defect": "B on a site of N next to Mg on a site of B", "symbol": "B_N–Mg_B(-1)", "charge": -1, "series": ["Core-level shifts of Mg in bulk hexagonal BN", "Core-level shifts of the host's atoms around a guest on a site of B next to B on a site of N in bulk hexagonal BN"], "method": "Every value is calculated by DFT, and not measured, in the plane-wave PAW program VASP 6.6.1. The cell has 168 sites, on the measured lattice (Wyckoff, Crystal Structures, volume 1, 1963), with one mean-value k-point, a cutoff of 410 eV and the PAW files B_GW, Mg_GW and N. The start is the lowest state of this charge in an earlier search of many sites, shapes and spins, in r²SCAN and HSE06. Its relaxation is in the meta-GGA r²SCAN, as a closed shell. That state's bonds, charges and core levels are used to choose at most three atoms, within 5.5 Å of the defect. On that structure, r²SCAN, the screened hybrid HSE06 and the GGA PBEsol give each one's binding energy as the difference of two total energies (ΔSCF), without and with a whole core hole. Its electron leaves the cell, the valence electrons relax, and the atoms and the other core electrons are held. The hole has no spin, and there is no spin–orbit coupling. Such an energy holds a constant of the PAW file, so only its shift is given, from a reference in the same supercell. Our own code aligns each cell with the perfect one by its far atoms' core levels, and takes out the potential of a charged defect's images, as Kumagai and Oba's point charges (Phys. Rev. B 89, 195205) in the crystal's calculated static permittivity. Bader charges are from critic2, with the smooth valence density summed in the whole density's basins, so they can differ from all-electron ones. The warm-ups start from neutral atoms' density, which in a charged cell draws a harmless warning from VASP's mixer (BRMIX).", "definitions": "A positive shift is to a higher binding energy. It's that between two peaks of one sample, with one Fermi level, in the limit of few defects. A defect that moves the Fermi level also moves all the peaks together, which isn't counted. A charged defect's own potential is counted, with no screening by free carriers or by a nearby defect of the other sign. The initial-state part is from the Kohn–Sham core level in the ground state, and the screening part is the rest, which is negative where the electrons screen the hole better than at the reference. The final state is the one that an SCF with a closed shell reached, and there are no satellites, widths or intensities. Few atoms lie beside a dilute defect, so a shift doesn't show that its peak could be seen. A small v is a vacancy.", "lab_check": "This method missed its lab check, whose mark was a mean miss of 25%. On 36 shifts of a host's atom with one or two known bonds changed, r²SCAN's mean miss was 0.63 eV, or 56% of the measured shifts' mean size (59% in HSE06 and 52% in PBEsol). Of the 34 that were measured at 0.3 eV or more, it gave 33 the right sign and 1 almost no shift, but it gave the smaller shift of Si–H in silicon the wrong sign. All are lines of O, C, Si, Ge or As, so no metal's line was checked, and none was measured at a lone defect in a bulk crystal. They are of the same bond at a surface, at an interface or in a film, where its strain, screening and charge differ. Our shift was too large in 13 of the 14 where our defect was charged (mostly O–H), and too small in 15 of the 22 where it was neutral. On 6 shifts between two forms of a guest, mostly in heavily doped or implanted samples, r²SCAN's mean miss was 2.55 eV (89%), with every sign right. Most of that miss is from two shifts in SiO₂ between forms of opposite charge, which it made about 2.5 times too large.", "known_error": "In our tests in r²SCAN, a cell about twice as large moved 35 shifts at 16 charged defects by a mean 0.02 eV (1.5% of their mean size) and at most 0.08, and 12 shifts at 6 neutral ones by a mean 0.04 eV (6%) and at most 0.15, at a deep defect in silicon. A cutoff of 600 eV with harder PAW files for the light elements moved 20 shifts by a mean 0.01 eV (0.7%). Like atoms' core levels in the perfect cells differ by up to 0.04 eV, and mostly by under 0.01, so a shift of under 0.1 eV means little. Searching 61 defects again, with three times the random moves, found a lower state at 7 of their 183 stable charges (4%).", "notes": ["In r²SCAN 0.17 electrons lie in Bader basins with no nucleus, in the vacancy or in bonds, and no atom's charge counts them.", "In our test on one pair of gas molecules, the frozen core of this PAW file for Mg made the Mg 2p shift 13% larger than all-electron ΔSCF's in PySCF.", "In our test on one pair of gas molecules, the frozen core of this PAW file for B made the B 1s shift 7% larger than all-electron ΔSCF's in PySCF."], "lines": [{"line": "Mg 2p", "atom": "Mg1", "which": "the defect's own Mg", "neighbours_in_r²SCAN": "3 N at 1.93 to 2.24 Å and 1 B at 2.31 Å", "Bader_charge_in_r²SCAN_e": 1.61, "against": "the line of Mg_B(-1) in the same crystal", "note": "With the hole the far atoms feel only part of the charge that they do of a hole in the perfect crystal (65% in r²SCAN, 67% in HSE06 and 66% in PBEsol). So some charge may have fallen towards that hole, or another final state may lie close by, and this shift is less sure.", "shift_eV": {"r²SCAN": 1.5, "HSE06": 1.57, "PBEsol": 1.39}, "agreement_between_methods": "The three methods agree on the sign. They span 0.18 eV, or 12% of their mean size.", "parts_in_r²SCAN_eV": {"initial_state": 1.71, "screening": -0.21}, "alignment_and_images_included_in_r²SCAN_eV": 0.02, "reference_sites_in_r²SCAN": [{"neighbours": "4 N at 1.88 to 2.23 Å", "Bader_charge_e": 1.6}]}, {"line": "B 1s", "atom": "B2", "which": "part of the defect itself, on no site of B's own or sharing one", "neighbours_in_r²SCAN": "3 B at 1.62 to 1.87 Å", "Bader_charge_in_r²SCAN_e": -0.1, "against": "the line of B in the perfect crystal", "shift_eV": {"r²SCAN": -3.69, "HSE06": -3.51, "PBEsol": -3.33}, "agreement_between_methods": "The three methods agree on the sign. They span 0.36 eV, or 10% of their mean size.", "parts_in_r²SCAN_eV": {"initial_state": -2.72, "screening": -0.97}, "alignment_and_images_included_in_r²SCAN_eV": -0.61, "reference_sites_in_r²SCAN": [{"neighbours": "3 N at 1.45 Å", "Bader_charge_e": 2.22}]}, {"line": "N 1s", "atom": "N4", "which": "the N whose bonds the defect changes most, or one of several such, which is on or near a site of its own, 1.6 Å from the nearest part of the defect", "neighbours_in_r²SCAN": "2 B at 1.39 to 1.40 Å and 1 Mg at 1.93 Å", "Bader_charge_in_r²SCAN_e": -2.18, "against": "the line of N in the perfect crystal", "shift_eV": {"r²SCAN": -2.89, "HSE06": -2.91, "PBEsol": -2.78}, "agreement_between_methods": "The three methods agree on the sign. They span 0.13 eV, or 5% of their mean size.", "parts_in_r²SCAN_eV": {"initial_state": -2.66, "screening": -0.23}, "alignment_and_images_included_in_r²SCAN_eV": -0.61, "reference_sites_in_r²SCAN": [{"neighbours": "3 B at 1.45 Å", "Bader_charge_e": -2.22}]}], "structure_in_r²SCAN": {"shape": "One Mg lies between the sites, with 3 N at 1.93 to 2.24 Å and 1 B at 2.31 Å. One B lies 0.95 Å from a 3-fold site of N, with 3 B at 1.62 to 1.87 Å. A 3-fold site of B is empty, 1.02 Å from the Mg and 1.82 Å from the B. Those two atoms are 2.31 Å apart.", "largest_force_eV_per_Å": 0.02, "triplet_above_the_closed_shell_at_this_structure_and_k_point_eV": 2.01, "nearest_and_most_shifted_atoms": {"columns": "atom, x, y and z (Å from the defect's middle), Bader charge (e), and initial-state shift (eV; B 1s, Mg 2p and N 1s) from its own site in the perfect crystal, or for one of the defect's own atoms from its reference", "rows": ["Mg1 0.286 0.165 0.971 +1.61 +1.71", "B2 -0.820 -0.462 -0.958 -0.10 -2.72", "N3 0.505 1.883 0.119 -2.18 -2.56", "N4 1.913 -0.511 0.189 -2.18 -2.66", "B5 -1.974 0.464 -0.306 +1.32 -1.70", "B6 -0.576 -1.916 -0.293 +1.36 -1.62", "B7 -0.784 -0.468 -2.832 +1.94 -1.43", "N8 0.487 0.271 3.204 -2.27 +0.53", "N9 -1.901 -2.555 -0.132 -2.19 -0.53", "N10 -3.190 -0.349 -0.133 -2.19 -0.57", "B11 1.773 2.491 0.030 +2.21 -1.31", "B12 3.069 0.274 0.055 +2.21 -1.38", "B13 1.907 -1.888 0.018 +2.22 -1.57", "B14 -0.693 2.580 -0.010 +2.22 -1.53", "N15 0.505 0.274 -3.156 -2.19 -1.33", "B16 -0.780 -0.461 3.347 +2.19 +0.13", "N17 -0.763 -1.922 -3.297 -2.21 -1.46"]}, "references": {"Mg_B(-1)": "One Mg lies between the sites, with 4 N at 1.88 to 2.23 Å. A 3-fold site of B is empty, 1.11 Å from the Mg."}, "primitive_cell_Å": ["2.5040 0.0000 0.0000", "-1.2520 2.1685 0.0000", "0.0000 0.0000 6.6610"], "supercell_matrix": [[-2, 3, -1], [-2, 3, 1], [5, 3, -1]], "nearest_image_Å": 12.8}, "run_times": ["r²SCAN relaxation in VASP, with core levels and a triplet's single point, 2 runs (168 atoms): 460 to 1,703 s each on 16 vCPUs (AMD EPYC, Intel Xeon).", "r²SCAN relaxation of the perfect cell in VASP, with core levels (168 atoms): 107 s on 16 vCPUs (AMD EPYC).", "r²SCAN single point in VASP, and its Bader charges in critic2, 3 runs (168 atoms): 129 to 213 s each on 16 vCPUs (AMD EPYC, Intel Xeon).", "r²SCAN single points without a core hole and with each, in VASP, from a semilocal warm-up, 4 runs (168 atoms): 430 to 1,026 s each on 16 vCPUs (AMD EPYC, Intel Xeon).", "HSE06 single point without a core hole, in VASP, from a semilocal warm-up, 3 runs (168 atoms): 428 to 569 s each on 16 vCPUs (AMD EPYC, Intel Xeon).", "HSE06 single point with a core hole, in VASP, from a semilocal warm-up, 6 runs (168 atoms): 361 to 521 s each on 16 vCPUs (AMD EPYC, Intel Xeon).", "PBEsol single points without a core hole and with each, in VASP, from a semilocal warm-up, 4 runs (168 atoms): 134 to 186 s each on 16 vCPUs (AMD EPYC, Intel Xeon).", "PBEsol single point without a core hole, in VASP, from a semilocal warm-up (168 atoms): 57 s on 16 vCPUs (AMD EPYC)."]}